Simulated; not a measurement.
{"formula": "HfV2O7", "space_group": "Pa-3", "property": "large polarons", "method": {"name": "r²SCAN, by Fröhlich's model and Feynman's solution of it, from the band masses, the Born charges and the vibrations at Γ", "program": "dft", "known_error": "In our tests on six simple semiconductors and halides, the electrons' coupling lay within 20% of the value that follows from measurements in five (listed by Devreese, arXiv:cond-mat/0004497) and was half of it in CuCl (whose measured phonon we took from memory), and holes, edges of d or f bands and compounds of Pb, Bi or Po weren't tested."}, "notes": ["Spin–orbit coupling is left out. Where the edge is made of the p, d or f levels of Hf, it can change a mass severalfold, and the other values change with the mass.", "Masses are in electron masses, at the polar phonons' energy from each band edge, and α is the Fröhlich coupling. The model leaves out short-range forces, which can trap a carrier whatever its α.", "Here k is in the reciprocal vectors of the cell that is given.", "The remaining notes are on the crystal's structure and ground state.", "In our tests on thirteen oxides of pentavalent V, the gap in r²SCAN was from 13% narrower than the measured one to 30% wider, and more often wider."], "values": {"electron_frohlich_coupling": 3.03, "electron_polaron_binding_meV": 212, "electron_polaron_mass_m_e": 1.9, "hole_frohlich_coupling": null, "hole_polaron_binding_meV": null, "hole_polaron_mass_m_e": null, "mean_longitudinal_polar_phonon_meV": 67}, "structure": {"cell": {"a": 8.874}, "sites": [["Hf", "4a", 0, 0, 0], ["V", "8c", 0.3854, 0.3854, 0.3854], ["O", "4b", 0.5, 0.5, 0.5], ["O", "24d", 0.0634, 0.704, 0.4079]], "relaxed_in": "r²SCAN", "starting_structure": "a calculated one from the Materials Project"}, "ground_state": {"method": "r²SCAN", "program": "dft", "energy_above_hull_meV_per_atom": 0, "magnetic_order": "none"}, "notes_on_the_results": {"notes": ["ε∞ is 3.77 and ε₀ is 14.4, and 1/ε∞ − 1/ε₀, as a mean over directions, is 0.196. The longitudinal polar modes that screen most lie between 34 and 128 meV. One mean stands for them only roughly.", "Electrons, at Γ: the conductivity mass is 1.0, and α uses ⟨√m⟩² = 1.0, over 3 bands. Summed over the polar modes, α is 3.03, and with a mean phonon of 67 meV the length √(ħ/2mω) is 7.5 Å. The polaron is bound by 212 meV, and its mass is 1.9. The bands' mixing, which is left out, would make the polaron heavier.", "Holes, at a point near k = (0.3, 0, 0): their bands are flat in some direction, so they have no mass, and the model doesn't apply."]}, "run_times": {"this_property": ["r²SCAN DFPT Γ-point phonons, permittivity and Born charges with their ground state (40 atoms, 3×3×3 k-mesh): 15 min on 16 vCPUs (AMD EPYC).", "r²SCAN single point with band energies, 2 runs (40 atoms, 3×3×3 k-mesh): 38 s (bands at 98 k-points) and 60 s (bands at 56 k-points) on 16 vCPUs (AMD EPYC).", "Together these used 4.5 vCPU-hours."]}}